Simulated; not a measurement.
{"formula": "Zr2Ti5Ni2Al", "space_group": "P4/mbm", "property": "Bader charges", "method": {"name": "r²SCAN, with Bader's analysis of the density", "program": "our DFT code", "known_error": "In our tests on over 100 crystals, our DFT code's and VASP's mean charges of an element differed by 0.01 e in the median, and by about 0.3 e at most, in perchlorates, where our DFT code's match a calculation with all the electrons."}, "notes": ["Sites are numbered by element in the order of the structure's list, and are given only where an element's atoms differ by 0.05 e or more.", "A Bader charge is not an oxidation state: in a salt it's usually smaller, and in an alloy it also counts how the atoms share the space.", "Our own script averages the atoms' charges, and gives any maximum of the density on a bond between two like atoms of a non-metal or metalloid to those atoms.", "Electrons between the atoms, as in an electride, count as an atom's unless the density has a maximum there."], "structure": {"cell": {"a": 10.383, "c": 3.179}, "sites": [["Zr", "4g", 0.1762, 0.6762, 0], ["Ti", "2c", 0, 0.5, 0.5], ["Ti", "8j", 0.0628, 0.2092, 0.5], ["Ni", "4g", 0.3747, 0.8747, 0], ["Al", "2a", 0, 0, 0]], "relaxed_in": "r²SCAN", "starting_structure": "a calculated one from the Alexandria database"}, "values": {"mean_charges_e": {"Zr": 0.76, "Ti": 0.88, "Ni": -2.21, "Al": -1.52}, "charges_of_unlike_sites_e": {"Ti1": 1.0, "Ti2": 0.85}, "mean_basin_volumes_Å3": {"Zr": 19.0, "Ti": 13.4, "Ni": 20.7, "Al": 24.8}}, "ground_state": {"method": "r²SCAN", "program": "our DFT code", "energy_above_hull_meV_per_atom": 72, "magnetic_order": "none"}, "run_times": {"this_property": ["Our DFT code, r²SCAN single point with Bader charges (20 atoms, 256 k-points): 29 s on 16 vCPUs (Intel Xeon)."]}}